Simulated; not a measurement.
{"material": "amorphous SiO₂/largely crystalline HfO₂ with an oxide layer of Y", "family": "dipole layers between amorphous silica and largely crystalline hafnia", "design": {"dopant": "Y", "codopant": null, "share": 50}, "added_cations_1e14_per_cm2": {"Y": 7.26}, "method": "Learned potentials made this structure. NEP89 quenched the two films, and PET-MAD relaxed them, and then, with every mass set to 25 u, melted the middle of the stack at 5000 K, held it at 3200 K for 4.5 ps, cooled it to 1400 K in 9 ps and then to 100 K, and relaxed it. r²SCAN at 500 eV (PAW, Γ point, dipole correction) then relaxed it for up to 12 steps, towards 0.12 eV/Å. Atoms tagged 0 stayed where the potentials put them, and those tagged 2 moved as one body. The undoped stacks' and crystalline oxides' values were calculated beforehand in the DFT code, with the same PAW files. A threshold shift is the vacuum step of a blank, which is the same stack with a layer of HfO₂, less this stack's.", "check_against_measurements": "This method missed its check: for six elements, differences between mean shifts were 0.32 V off, where 0.25 was allowed and predicting no change gives 0.44. That supports a large change's direction, and not its size. The other quantities are unchecked. Measured with Y alone, in other stacks: −0.14 V for 0.1 nm of its oxide, and −0.22 V for 0.7 nm (Zheng et al., IEEE Transactions on Electron Devices, 2022).", "limits": "There is no silicon channel, gate metal or fixed charge, and the layer was put at the interface by hand. The potentials have no explicit long-range electrostatics. PET-MAD's energies favour large dipoles more than r²SCAN's do, so it probably exaggerates differences between layers. The slab's free faces can set its gap. The melt's height is fixed by an assumed volume for each oxide, which the added thickness mostly repeats.", "note": "This is one small glass. Its step scatters from glass to glass by 0.6 to 1.2 V, depending on the layer, so only the mean of many is a prediction. A state's shares are as the DFT code divides it among the atoms, and another division would give other shares.", "zero_of_the_shifts": "The blank only adds HfO₂ to HfO₂, which should shift nothing, yet its vacuum step lies 0.26 ± 0.05 V from that of the stack with no layer, for an unknown cause. So the zero of these shifts is unsure by about that much, and those from the blank were mostly more negative than the measured ones.", "threshold_shift_of_all_cells_V": {"mean": -0.468, "standard_error": 0.07, "cells": 128, "mean_from_the_stack_with_no_layer": -0.203}, "r2SCAN": {"vacuum_step_hafnia_less_silica_eV": -1.202, "slab_gap_eV": 4.208, "highest_filled_state_shares": {"Si": 0.0, "O": 0.93, "Hf": 0.05, "Y": 0.02}, "lowest_empty_state_shares": {"Si": 0.0, "O": 0.39, "Hf": 0.6, "Y": 0.01}, "threshold_shift_V": -0.663, "largest_force_left_eV_per_angstrom": 0.098, "dopants": {"Y": {"effective_coordination_number": 5.0, "oxygen_bond_angstrom": 2.263, "share_of_its_oxygens_on_Si": 0.53, "share_of_its_oxygens_on_Hf": 0.74}}, "Si_O_Si_bridges": 39, "oxygens_on_one_Si": 19, "O_O_bonds": 0}, "structure_from_the_learned_potentials": {"cell_angstrom": [10.5, 10.5, 29.0], "elements": "Si O O O O Si O Si O O O O O O O O Si O O O O Si Si O Si Si Si Si O O O O O O O O O Si O O O Si Si O O O Si O Si Si Si Si O O Si O O O O O O O Si Si O O Si Si O Si O O O O O O O Hf O O O O O O Hf Hf Hf Hf Hf Hf Hf O O Hf Hf Hf Hf Hf Hf Hf Hf Hf Hf O O O O O Hf O O O Hf O O Hf O O O O O O O O O O O O O Hf O O Hf O O O O O Hf O O O O O O O O O O Y O O O O Y Y Y O Y O Y Y O Y", "tags": "00000110011001011111111110001000100000011011111001110100100101001111111022111212111212111222212111111221221221112122111222122212221122221112211211111111111111111111", "positions_angstrom": [[9.438, 1.567, 7.179], [3.667, 6.087, 7.339], [10.252, 8.343, 5.559], [7.912, 2.169, 7.332], [0.241, 3.894, 8.461], [3.918, 9.088, 12.739], [4.525, 2.876, 11.184], [0.986, 3.529, 7.087], [6.335, 0.138, 7.094], [6.432, 4.412, 10.06], [6.902, 2.034, 11.2], [3.45, 8.221, 8.862], [4.907, 9.695, 5.202], [1.088, 2.23, 10.615], [9.073, 8.654, 8.058], [1.534, 1.779, 15.354], [10.468, 8.366, 16.743], [1.932, 10.497, 9.277], [1.382, 5.962, 9.793], [9.264, 9.45, 16.226], [5.316, 1.694, 13.57], [6.276, 6.022, 10.217], [7.442, 2.718, 15.231], [5.354, 9.609, 12.198], [0.032, 5.176, 9.46], [6.342, 1.71, 7.449], [2.511, 9.424, 8.272], [1.383, 8.343, 5.762], [2.696, 9.58, 11.732], [2.467, 2.821, 7.21], [5.47, 8.047, 7.142], [5.261, 2.635, 6.633], [0.594, 3.072, 13.105], [9.355, 0.16, 6.399], [1.267, 4.969, 6.413], [10.402, 2.577, 6.323], [9.43, 6.233, 8.799], [3.481, 10.419, 5.614], [10.253, 1.352, 8.573], [2.926, 2.12, 13.094], [4.828, 6.414, 9.551], [2.72, 5.62, 6.092], [4.365, 2.803, 12.83], [9.285, 2.022, 11.73], [5.818, 2.021, 8.952], [6.446, 6.54, 11.743], [1.496, 1.855, 13.731], [7.583, 8.795, 5.814], [6.082, 9.27, 6.278], [5.89, 2.88, 10.316], [0.673, 0.877, 9.818], [8.668, 7.577, 9.212], [2.229, 6.995, 5.328], [0.151, 10.321, 10.935], [9.071, 9.065, 6.47], [2.196, 9.582, 5.044], [7.309, 8.979, 18.345], [1.453, 8.596, 7.368], [3.56, 4.339, 5.426], [7.126, 7.0, 9.211], [3.37, 10.364, 7.254], [8.884, 8.218, 10.637], [4.518, 7.212, 8.151], [3.714, 2.834, 6.113], [4.565, 4.289, 13.391], [10.093, 4.441, 10.897], [1.046, 9.721, 12.159], [7.867, 1.785, 12.439], [0.978, 0.326, 13.356], [0.02, 3.028, 11.577], [4.043, 3.957, 17.847], [3.457, 1.497, 5.183], [0.292, 9.822, 21.93], [3.797, 2.048, 22.138], [0.674, 9.965, 17.531], [1.995, 4.684, 16.131], [5.54, 8.488, 20.305], [7.296, 0.576, 23.519], [5.586, 3.303, 20.341], [7.291, 9.822, 21.932], [10.231, 4.928, 18.036], [0.669, 2.355, 17.894], [9.574, 0.521, 19.492], [5.543, 6.983, 23.95], [7.435, 4.072, 19.864], [3.795, 0.575, 23.517], [5.709, 1.183, 17.234], [7.455, 10.355, 19.7], [7.057, 7.252, 19.479], [2.044, 8.414, 22.414], [9.044, 3.167, 22.434], [9.042, 4.541, 23.903], [2.045, 1.726, 23.954], [8.848, 5.17, 16.736], [5.544, 8.413, 22.414], [0.4, 9.387, 19.546], [2.306, 2.973, 16.88], [5.77, 5.013, 17.014], [5.936, 10.441, 14.19], [3.869, 4.564, 19.778], [3.758, 9.665, 19.702], [7.293, 5.833, 23.529], [3.793, 5.833, 23.528], [7.026, 5.366, 15.363], [9.043, 6.982, 23.949], [5.542, 9.787, 23.881], [1.41, 8.117, 15.97], [2.042, 4.541, 23.903], [5.545, 3.165, 22.435], [3.431, 8.849, 17.963], [7.459, 4.124, 17.928], [5.354, 0.4, 19.192], [0.293, 5.832, 23.527], [7.661, 2.896, 13.626], [3.792, 4.573, 21.949], [0.295, 0.576, 23.517], [7.538, 1.257, 18.23], [6.032, 3.048, 16.083], [4.583, 6.342, 16.075], [0.293, 4.574, 21.948], [5.543, 4.541, 23.903], [7.294, 4.575, 21.948], [5.555, 10.013, 16.19], [0.294, 2.051, 22.139], [9.047, 9.786, 23.882], [2.042, 6.982, 23.948], [3.844, 9.736, 14.224], [3.794, 7.296, 22.132], [0.293, 7.296, 22.131], [9.044, 8.412, 22.414], [2.035, 8.454, 20.349], [9.167, 3.109, 20.323], [2.046, 3.165, 22.434], [9.045, 1.725, 23.956], [7.293, 7.296, 22.131], [7.296, 2.051, 22.14], [2.459, 5.839, 19.202], [8.414, 5.868, 19.982], [0.56, 2.005, 19.822], [5.547, 1.725, 23.956], [2.045, 9.788, 23.882], [2.069, 3.305, 20.286], [8.896, 8.608, 20.308], [3.789, 9.821, 21.929], [5.59, 5.708, 19.311], [3.676, 1.391, 17.011], [6.696, 8.366, 14.148], [7.219, 6.552, 17.572], [0.162, 7.712, 18.338], [5.451, 6.133, 13.879], [1.876, 0.46, 19.79], [8.849, 3.195, 15.931], [3.835, 7.457, 12.734], [9.485, 7.034, 16.169], [2.584, 6.528, 17.046], [2.317, 7.252, 11.101], [7.447, 8.232, 16.202], [0.758, 8.164, 12.329], [2.735, 9.986, 16.241], [7.372, 1.08, 15.533], [0.248, 5.876, 19.793], [9.444, 1.044, 17.001], [7.686, 0.241, 12.942], [7.381, 8.634, 12.044]]}, "structure_after_r2SCAN": {"cell_angstrom": [10.5, 10.5, 29.0], "elements": "Si O O O O Si O Si O O O O O O O O Si O O O O Si Si O Si Si Si Si O O O O O O O O O Si O O O Si Si O O O Si O Si Si Si Si O O Si O O O O O O O Si Si O O Si Si O Si O O O O O O O Hf O O O O O O Hf Hf Hf Hf Hf Hf Hf O O Hf Hf Hf Hf Hf Hf Hf Hf Hf Hf O O O O O Hf O O O Hf O O Hf O O O O O O O O O O O O O Hf O O Hf O O O O O Hf O O O O O O O O O O Y O O O O Y Y Y O Y O Y Y O Y", "tags": "00000110011001011111111110001000100000011011111001110100100101001111111022111212111212111222212111111221221221112122111222122212221122221112211211111111111111111111", "positions_angstrom": [[9.438, 1.567, 7.179], [3.667, 6.087, 7.339], [10.252, 8.343, 5.559], [7.912, 2.169, 7.332], [0.241, 3.894, 8.461], [4.052, 9.16, 12.649], [4.669, 3.043, 11.159], [0.986, 3.529, 7.087], [6.335, 0.138, 7.094], [6.562, 4.493, 9.942], [7.063, 2.162, 11.097], [3.45, 8.221, 8.862], [4.907, 9.695, 5.202], [1.199, 2.28, 10.548], [9.073, 8.654, 8.058], [1.72, 1.926, 15.3], [10.769, 8.563, 16.582], [1.934, 10.502, 9.262], [1.404, 6.046, 9.745], [9.593, 9.671, 16.074], [5.496, 1.81, 13.481], [6.344, 6.085, 10.185], [7.701, 2.875, 15.118], [5.471, 9.677, 12.071], [0.075, 5.212, 9.431], [6.342, 1.71, 7.449], [2.511, 9.424, 8.272], [1.383, 8.343, 5.762], [2.776, 9.622, 11.699], [2.467, 2.821, 7.21], [5.47, 8.047, 7.142], [5.261, 2.635, 6.633], [0.745, 3.164, 13.042], [9.355, 0.16, 6.399], [1.267, 4.969, 6.413], [10.402, 2.577, 6.323], [9.43, 6.233, 8.799], [3.481, 10.419, 5.614], [10.253, 1.352, 8.573], [3.088, 2.226, 13.034], [4.886, 6.424, 9.53], [2.72, 5.62, 6.092], [4.525, 2.925, 12.797], [9.44, 2.059, 11.664], [5.828, 2.046, 8.947], [6.549, 6.577, 11.71], [1.662, 1.968, 13.679], [7.583, 8.795, 5.814], [6.082, 9.27, 6.278], [6.0, 2.979, 10.251], [0.709, 0.916, 9.808], [8.743, 7.6, 9.227], [2.229, 6.995, 5.328], [0.224, 10.386, 10.968], [9.071, 9.065, 6.47], [2.196, 9.582, 5.044], [7.655, 9.198, 18.198], [1.453, 8.596, 7.368], [3.56, 4.339, 5.426], [7.17, 7.155, 9.258], [3.37, 10.364, 7.254], [9.082, 8.205, 10.642], [4.518, 7.212, 8.151], [3.714, 2.834, 6.113], [4.71, 4.387, 13.409], [10.188, 4.502, 10.888], [1.152, 9.806, 12.171], [8.003, 1.881, 12.341], [1.141, 0.438, 13.342], [0.151, 3.087, 11.524], [4.363, 4.126, 17.729], [3.457, 1.497, 5.183], [0.654, 10.066, 21.774], [4.158, 2.292, 21.982], [1.004, 10.171, 17.388], [2.356, 4.86, 15.953], [5.88, 8.688, 20.148], [7.657, 0.819, 23.362], [5.939, 3.534, 20.184], [7.652, 10.065, 21.775], [10.566, 5.163, 17.813], [1.004, 2.586, 17.781], [9.931, 0.747, 19.335], [5.904, 7.226, 23.793], [7.794, 4.284, 19.709], [4.156, 0.818, 23.361], [6.031, 1.331, 17.102], [7.834, 10.573, 19.55], [7.378, 7.463, 19.297], [2.405, 8.657, 22.258], [9.405, 3.41, 22.278], [9.403, 4.784, 23.747], [2.406, 1.969, 23.798], [9.144, 5.37, 16.542], [5.905, 8.656, 22.258], [0.745, 9.59, 19.392], [2.634, 3.169, 16.739], [6.071, 5.189, 16.909], [6.103, 10.544, 14.07], [4.194, 4.775, 19.632], [4.098, 9.854, 19.548], [7.654, 6.076, 23.372], [4.154, 6.076, 23.372], [7.295, 5.472, 15.222], [9.404, 7.225, 23.793], [5.903, 10.03, 23.725], [1.704, 8.303, 15.806], [2.403, 4.784, 23.747], [5.906, 3.408, 22.279], [3.735, 9.042, 17.82], [7.801, 4.353, 17.78], [5.69, 0.586, 19.036], [0.654, 6.075, 23.371], [7.845, 3.019, 13.504], [4.153, 4.816, 21.793], [0.656, 0.819, 23.361], [7.876, 1.487, 18.105], [6.326, 3.21, 16.009], [4.874, 6.506, 15.971], [0.654, 4.817, 21.792], [5.904, 4.784, 23.746], [7.655, 4.818, 21.792], [5.85, 10.142, 16.072], [0.655, 2.294, 21.982], [9.408, 10.029, 23.726], [2.404, 7.225, 23.791], [4.037, 9.836, 14.127], [4.155, 7.54, 21.976], [0.654, 7.539, 21.974], [9.405, 8.655, 22.258], [2.382, 8.67, 20.194], [9.541, 3.358, 20.164], [2.407, 3.408, 22.278], [9.406, 1.968, 23.8], [7.654, 7.539, 21.975], [7.657, 2.294, 21.984], [2.785, 6.04, 19.032], [8.747, 6.098, 19.802], [0.913, 2.212, 19.693], [5.908, 1.968, 23.8], [2.406, 10.031, 23.726], [2.431, 3.522, 20.135], [9.258, 8.854, 20.15], [4.15, 10.064, 21.773], [5.919, 5.917, 19.138], [4.005, 1.589, 16.809], [6.902, 8.486, 14.029], [7.531, 6.768, 17.384], [0.482, 7.92, 18.176], [5.654, 6.241, 13.825], [2.23, 0.671, 19.624], [9.131, 3.356, 15.771], [3.957, 7.532, 12.685], [9.772, 7.252, 16.005], [2.87, 6.729, 16.893], [2.285, 7.226, 11.228], [7.759, 8.476, 16.054], [0.83, 8.264, 12.421], [2.981, 10.19, 16.136], [7.626, 1.236, 15.409], [0.566, 6.051, 19.609], [9.798, 1.271, 16.854], [7.81, 0.332, 12.813], [7.492, 8.703, 11.93]]}, "run_times": ["melt and quench of 2 cells with the learned potential PET-MAD, 64 runs (164 atoms): 2,638 to 8,267 s each on 4 vCPUs (AMD EPYC, Intel Xeon).", "r²SCAN relaxation, 128 runs (164 atoms): 107 to 719 s each on 16 vCPUs (AMD EPYC, Intel Xeon).", "HSE06 single point, 4 runs (164 atoms): 399 to 619 s each on 16 vCPUs (AMD EPYC, Intel Xeon)."]}